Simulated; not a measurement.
{"formula": "AgZn2AlTe4", "space_group": "I-42m", "property": "point defect", "of": {"defect": "Mn on Zn's site"}, "method": {"name": "HSE06 supercell at one k-point, with the atoms held where r²SCAN+rVV10 left them after a search in PBEsol, and corrected for its size", "program": "VASP 6.6.1, with our DFT code for the band gap and the permittivities, and pydefect 0.10.1 for the correction", "known_error": "Twelve levels of V to Ni in five semiconductors, none an oxide or halide, lay 0.2 eV too near the valence band on average and up to 0.75."}, "notes": ["Charges from +3 to −3 were calculated, in a supercell of 48 atoms whose images lie 11.5 Å apart. There, at one mean-value k-point, away from Γ, VASP relaxed 34 defect structures with PBEsol, and then, with r²SCAN+rVV10, the best at each charge that the defect held. A relaxation stops, often at its first step in the second functional, once it is predicted to gain under 4 meV more in the first or 8 meV in the second, and that gain is counted. One that runs out of steps may have up to 50 meV left. The size correction (after Kumagai and Oba) uses a static permittivity of 10.0 to 10.1 by axis.", "Where Mn has a partly filled d or f shell, its levels are less sure, since its structures and spins are r²SCAN's, and a hybrid too can misplace such a shell.", "Only the nearest neighbours are listed, so longer bonds may be left out.", "The remaining notes are on the crystal's structure and ground state.", "r²SCAN+rVV10 puts Cu's and Ag's filled d levels too high, so such a compound's gap is typically 0.6 to 1.1 eV too narrow, and can close.", "With spin–orbit coupling a gap in r²SCAN+rVV10 is usually too narrow, so it needn't be nearer the real one than the gap without."], "structure": {"cell": {"a": 6.202, "c": 12.129}, "sites": [["Ag", "2a", 0, 0, 0], ["Zn", "4d", 0, 0.5, 0.25], ["Al", "2b", 0, 0, 0.5], ["Te", "8i", 0.2406, 0.2406, 0.3719]], "relaxed_in": "r²SCAN+rVV10", "starting_structure": "a calculated one, made by putting other elements into a structure from the Materials Project or the Crystallography Open Database and relaxing it with the learned potential PET-OMat"}, "values": {"host_band_gap_eV": 2.08, "stable_charges": [0], "transition_levels": []}, "ground_state": {"method": "r²SCAN+rVV10", "program": "our DFT code", "energy_above_hull_meV_per_atom": 5, "magnetic_order": "none"}, "notes_on_the_results": {"notes": ["VASP then ran HSE06 on two of the defect's structures and on the perfect cell, with the atoms held. Those are the states that were stable in r²SCAN or might become so, and the hybrid hasn't tested any other charge. The valence-band top is the perfect cell's highest level, moved by r²SCAN's step from its k-point to the true top, and the gap of 2.1 eV is HSE06's by our DFT code. These values leave out spin–orbit coupling, which narrows the ground state's gap by 0.22 eV.", "The defect is neutral at every Fermi level, with no level found in the gap. No positive state was found to be stable in the gap. No negative state was found to be stable in the gap.", "Counting from the valence-band top, the study from r²SCAN+rVV10's energies, in the same gap, has no level in the gap.", "At a charge of 0, with five unpaired electrons and 98% of the atoms' spin on one Mn, it has 4 Te at 2.72 Å, where Zn had 4 Te at 2.65 Å."]}, "run_times": {"this_property": ["Our DFT code, r²SCAN single point, 2 runs (8 atoms): 8 s (36 k-points) and 14 s (200 k-points) on 4 vCPUs (Intel Xeon 6975P-C).", "Our DFT code, r²SCAN single point with band energies, 3 runs (8 atoms): from 8 s (36 k-points, bands at 13 k-points) to 22 s (36 k-points, bands at 49 k-points) on 4 vCPUs, summing to 38 s.", "Our DFT code, HSE06 single point with band energies (8 atoms, 75 k-points, bands at 2 k-points): 61 s on 16 vCPUs (Intel Xeon).", "Our DFT code, r²SCAN DFPT Γ-point phonons, permittivity and Born charges with their ground state (8 atoms, 75 k-points, 7×7×7 k-mesh for the density and further k-points of its own for the field's response): 3.4 min on 4 vCPUs (Intel Xeon 6975P-C).", "pydefect, finite-size charge corrections, 37 runs: 2 to 5 s each on 4 vCPUs, summing to 1.9 min.", "Its runs, timed or not, include those on the perfect crystal, and the semilocal search for the defect's structures."]}}